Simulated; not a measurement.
{"formula": "Nb3Te4", "space_group": "P6_3/m", "property": "dilute substitutional solute", "of": {"solute": "Mo"}, "method": {"name": "r²SCAN+rVV10 supercell, relaxed in a fixed cell and corrected for its strain", "program": "dft", "known_error": "In pure non-magnetic metals, plain r²SCAN missed 22 measured heats of solution by 0.13 eV on average and up to 0.5, 32 changes of volume by 0.6 Å³ and up to 3.8, with transition metals' the worst, and 18 bindings with a vacancy by 0.07 eV and up to 0.2, and all three heats at saturation were 0.3 to 0.7 eV too high; no compound was checked."}, "notes": ["One atom of Mo took the place of one of Nb or Te in a supercell of 56 atoms that repeats every 10.7 Å, and the atoms were relaxed in the fixed cell. Each of three unlike sites was calculated.", "An element's sites are numbered in the order in which the structure lists them.", "The values leave out spin–orbit coupling."], "caution": "The crystal's structure or ground state is in some doubt; see the notes after the results.", "values": {"replaces": "Nb", "heat_of_solution_from_its_element_eV": 0.26, "chemical_potential_of_the_replaced_atom_for_that_heat_from_its_element_eV": -0.65, "heat_of_solution_at_saturation_eV": 0.28, "change_of_volume_Å3_per_solute_atom": -2.2}, "structure": {"cell": {"a": 10.734, "c": 3.649}, "sites": [["Nb", "6h", 0.4889, 0.1018, 0.25], ["Te", "2c", "1/3", "2/3", 0.25], ["Te", "6h", 0.337, 0.2723, 0.25]], "relaxed_in": "r²SCAN+rVV10", "starting_structure": "a measured one from the Crystallography Open Database"}, "ground_state": {"method": "r²SCAN+rVV10", "program": "dft", "energy_above_hull_meV_per_atom": 0, "magnetic_order": "none"}, "notes_on_the_results": {"notes": ["Its heat of solution on Nb is 0.26 eV, counted from bcc Mo (space group Im-3m). That is for the growth of the host that favours the solute most, with a chemical potential, counted from the element at 0 K, of −0.65 eV for Nb, in equilibrium with solid NbTe₂ from the Materials Project. The heat would be 3.17 eV on Te1 and 3.22 eV on Te2, in the growth that favours each. So those differences needn't be site preferences. The Mo prefers the site of Nb to that of Te1 by 3.27 eV where the host is grown poorest in Nb, and the site of Nb to that of Te1 by 2.44 eV where it is poorest in Te. At saturation the heat on Nb is 0.28 eV, with chemical potentials, counted from the elements at 0 K, of −0.02 eV for Mo and −0.65 eV for Nb, in equilibrium with solid Mo₃Te₄ from the Materials Project. The higher the heat at saturation, the less dissolves.", "With the Mo on Nb, relaxing moves the nearest atoms: 6 Te by 0.03 Å inwards on average; 2 Nb by 0.06 Å inwards. The Mo ends 0.07 Å off the site, and as nearest neighbours has 6 Te at 2.73 to 3.03 Å and 2 Nb at 2.83 Å. By the cell's stress and the host's bulk modulus, each atom of Mo would shrink the crystal by 2.2 Å³, or 9% of a mean atom's volume. The Mo has next to no moment.", "On Te1 the Mo would change the volume by −6.9 Å³, ends 0.79 Å off the site, and has 4 Nb at 2.61 to 2.71 Å and 2 Te at 3.03 Å. On Te2 it would change the volume by −0.2 Å³, and has 4 Nb at 2.46 to 3.15 Å.", "No site between the atoms was calculated. Each cell was relaxed again after the Mo had been pushed 0.3 Å off its place, so that no symmetry could hold it. That lowered the cell's energy by 0.52 eV for the lone Mo on Te1, and the results above are for that form. A lower form may still have been missed. Zero-point motion and the entropy of vibrations are left out.", "The remaining notes are on the crystal's structure and ground state.", "Learned potentials relaxed some other structures of this formula and put them higher, and DFT didn't calculate them, so one may still be lower."]}, "run_times": {"this_property": ["Choice of a supercell: 2 s on 16 vCPUs (AMD EPYC).", "r²SCAN+rVV10 single point (14 atoms, 576 k-points): 27 s on 16 vCPUs (AMD EPYC).", "r²SCAN+rVV10 single point, 10 runs: from 14 s (14 atoms, 576 k-points) to 4.6 min (56 atoms, 144 k-points) on 16 vCPUs (AMD EPYC), summing to 24 min.", "r²SCAN+rVV10 relaxation in a fixed cell, 10 runs (56 atoms, 18 k-points): from 53 s (6 steps) to 2.4 min (8 steps) on 16 vCPUs (AMD EPYC), summing to 15 min.", "Together these used 11 vCPU-hours.", "Its runs, timed or not, include those on the perfect crystal, but not any shared ones behind its elements' energies and its competing phases."]}}